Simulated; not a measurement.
{"formula": "BaLa2MnS5", "space_group": "I4/mcm", "property": "altermagnetism and spin splitting", "method": {"name": "r²SCAN", "program": "dft", "known_error": "Its classing of a given order agreed with a second analysis for all 137 antiferromagnets in our tests, so it is as sure as the calculated order and structure."}, "notes": ["The remaining notes are on the crystal's structure and ground state.", "r²SCAN can choose the wrong magnetic order, or give one to a crystal that really has none."], "caution": "The crystal's structure or ground state is in some doubt; see the notes after the results.", "values": {"is_altermagnet": false, "largest_spin_moment_within_a_sphere_μB": 3.99}, "measured": ["Measured: ordered moment 4.21 μB (for Mn, at 7 K, by neutron diffraction, on a powder).", "Measured: ordered moment 4.21 μB (for Mn, 7 K, powder neutron diffraction)."], "structure": {"cell": {"a": 8.023, "c": 13.817}, "sites": [["Ba", "4a", 0, 0, 0.25], ["La", "8h", 0.1627, 0.6627, 0], ["Mn", "4b", 0, 0.5, 0.25], ["S", "4c", 0, 0, 0], ["S", "16l", 0.1514, 0.6514, 0.3646]], "relaxed_in": "r²SCAN", "starting_structure": "a measured one from the Crystallography Open Database"}, "ground_state": {"method": "r²SCAN", "program": "dft", "energy_above_hull_meV_per_atom": 0, "magnetic_order": "antiferromagnetic"}, "notes_on_the_results": {"notes": ["In the calculated order, spins are opposed in all of the Mn–Mn pairs at 5.67 Å and in all at 6.91 Å. The real crystal's pattern can be another.", "It isn't an altermagnet, since an inversion takes one spin's atoms to the other's, which makes the two spins' bands the same at every k-point. None of the orders that were searched is one.", "The remaining notes are on the crystal's structure and ground state.", "Without a U, the gap in r²SCAN of a compound with moments on an open d shell can be several times too narrow."]}}